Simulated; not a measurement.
{"formula": "Cu4SnP10", "space_group": "R3m", "property": "point defect", "of": {"defect": "S on P's site", "site": ["P", "9b", 0.1631, 0.8369, 0.832]}, "method": {"name": "r²SCAN supercell at one k-point, searched from several starting structures in PBEsol, corrected for its size, and set against HSE06's band edges", "program": "VASP 6.6.1, with our DFT code for the band edges and the permittivity, and pydefect 0.10.1 for the correction", "known_error": "Twenty donors' levels were 0.15 eV from measured ones on average, but the seven deeper than 0.1 eV were 0.4 off and the worst 1.4; formation energies were 0.5 eV off for Schottky and Frenkel pairs, nearly all in halides, and a like calculation of neutral oxygen vacancies was 0.8 eV off."}, "notes": ["Only the nearest neighbours are listed, so longer bonds may be left out."], "values": {"host_band_gap_eV": 1.04, "stable_charges": [1, 0], "transition_levels": [{"charges": "+1/0", "above_valence_band_eV": 1.03, "below_conduction_band_eV": 0.01, "kind": "shallow donor"}], "formation_energy_with_fermi_level_at_valence_band_top_eV": {"+1": 0.06, "0": 1.09, "-1": 2.92}, "formation_energy_with_fermi_level_in_mid_gap_eV": 0.58, "growth_for_these_energies": {"favours_the_defect": "most", "chemical_potentials_from_elements_at_0_K_eV": {"S": -0.57, "P": -0.12}, "in_equilibrium_with": ["solid Cu₂P₇ from the Materials Project", "solid SnS from the Materials Project", "solid Cu₃SnS₄ from Alexandria"]}}, "structure": {"cell": {"a": 7.276, "c": 17.762}, "sites": [["Cu", "3a", 0, 0, 0], ["Cu", "9b", 0.1632, 0.8368, 0.2067], ["Sn", "3a", 0, 0, 0.4279], ["P", "3a", 0, 0, 0.873], ["P", "9b", 0.1631, 0.8369, 0.832], ["P", "9b", 0.1647, 0.8353, 0.7092], ["P", "9b", 0.1713, 0.8287, 0.3326]], "relaxed_in": "r²SCAN", "starting_structure": "a calculated one from the Materials Project"}, "ground_state": {"method": "r²SCAN", "program": "our DFT code", "energy_above_hull_meV_per_atom": 0, "magnetic_order": "none"}, "notes_on_the_results": {"notes": ["Charges from +1 to −1 were calculated, in a supercell of 60 atoms whose images lie 10.3 Å apart. There, at one mean-value k-point, away from Γ, VASP relaxed 13 defect structures with PBEsol, and then, with r²SCAN, the best at each charge that the defect held. A relaxation stops, often at its first step in the second functional, once it is predicted to gain under 4 meV more in the first or 8 meV in the second, and that gain is counted. One that runs out of steps may have up to 50 meV left. The size correction (after Kumagai and Oba) uses a static permittivity of 15.1 to 16.4 by axis. Of three sites it is on the one that is lowest at a charge of +1, by 0.11 and 0.46 eV in PBEsol. Its other charges were started only there, and on another site its levels may differ. Of the four sites that P has, only three were calculated.", "Aligned by the mean electrostatic potential, HSE06's valence-band top lies 0.39 eV below r²SCAN's, and its conduction-band bottom 0.05 eV above r²SCAN's, whose gap is 0.60 eV with the supercell's settings. These values leave out spin–orbit coupling, which hardly changes the ground state's gap. Unless it is said below, a deep level stays put while those edges move, so its depth changes by that edge's shift.", "The level (+1/0) is shallow: no deeper state of its electron was found by a search that began in PBEsol, and a hydrogen-like model with a calculated band mass of 0.22 free-electron masses binds it by roughly 0.012 eV. No negative state was found to be stable in the gap (though the crossing (+1/−1) lies only 0.39 eV inside the conduction band).", "At a charge of +1, it has 2 P at 2.21 Å and 2 Cu at 2.28 Å, where P had 2 P at 2.18 Å and 2 Cu at 2.23 Å.", "At a charge of −1 it or the atoms near it can rearrange, but the best such structure that was found misses being stable by 0.78 eV where it comes nearest: it has 1 P at 2.09 Å and 2 Cu at 2.32 Å, where P had 2 P at 2.18 Å and 2 Cu at 2.23 Å (of which 1 P is now 2.88 Å away), and lies 0.7 Å off the site.", "The remaining notes are on the crystal's structure and ground state.", "At its size, the gap in r²SCAN is typically 20 to 40% too narrow, by our tests, and can be under half the real one."]}, "run_times": {"this_property": ["Our DFT code, r²SCAN single point (15 atoms, 50 k-points): 9 s on 4 vCPUs (Intel Xeon Platinum 8488C).", "Our DFT code, HSE06 single point with band energies (15 atoms, 4×4×4 k-mesh, bands at 2 k-points): 75 s on 16 vCPUs (AMD EPYC).", "Our DFT code, r²SCAN single point with band energies (15 atoms, 4×4×4 k-mesh, bands at 4 k-points): 8 s on 4 vCPUs (AMD EPYC).", "Our DFT code, r²SCAN DFPT Γ-point phonons, permittivity and Born charges with their ground state (15 atoms, 108 k-points, 6×6×6 k-mesh for the density and further k-points of its own for the field's response): 2.6 min on 16 vCPUs (AMD EPYC).", "pydefect, finite-size charge corrections, 12 runs: 2 to 3 s each on 4 vCPUs, summing to 30 s.", "Its runs, timed or not, include those on the perfect crystal, and any on an element, but not those behind its hull of competing phases."]}}